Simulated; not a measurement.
{"fragment": "MoO(PhEt)", "formula": "MoC8H10O", "covered_by": "O*, 22 in the cell, or 13.2 a nm²", "abbreviations": {"PhEt": "ethylbenzene, C8H10"}, "face": "Mo(321)", "about": "Part of a network of reactions for the thermal atomic layer deposition of Mo on itself. The slab was cut from the crystal at rev-vdW-DF2's lattice (a = 3.149 Å), and is 8.2 Å thick, with its lowest 45% of atoms held. It has narrow (110) terraces, between close-packed steps. In rev-vdW-DF2's tests of this slab with Cl, CO and an adatom, a finer k-mesh than the energies' moved an energy of adsorption by up to 0.02 eV (0.9%), a wider cell (where the site was the same) by 0.010 eV (0.5%), and more held layers by 0.007 eV (0.4%), where the percentages are of those energies' mean size.", "method": "Plane-wave PAW DFT in our DFT code. rev-vdW-DF2 made the structures and vibrations, from starts that learned potentials proposed, and r²SCAN+rVV10, optB88-vdW and RPBE are single points on those structures. optB88-vdW is close kin to rev-vdW-DF2, so their agreement shows little. RPBE has no dispersion, so it binds large fragments too weakly, to the slab and to each other. A star marks what is adsorbed. Energies are electronic, with no zero-point energy unless they say so. PET-MAD ran with D3 dispersion. The slab is Mo99, with its lowest 45 atoms held, in a cell of 1.67 nm² by 25 Å, with a dipole correction. Its k-mesh is 2×2 shifted for structures and 2×2 shifted for energies, which are extrapolated from a Gaussian smearing of 0.2 eV. Each energy had a search for lower electronic states. rev-vdW-DF2's also tested for a magnet, and the other methods have spin only where it found one. In a bond or a structure the slab's atoms are marked (s) and the layer's (l), and z is from the slab's highest atom under the layer alone. Atoms count as bonded within 1.22 times the sum of their covalent radii plus 0.1 Å, and hollows of different stacking aren't told apart. Wavenumbers are with the slab held still, so by the reduced mass the stretch of a bond to one of its atoms is too low, by up to about half where that atom is much the lighter. The layer is held still too, so the stretch of a heavy atom's bond to one of its light atoms can be several times too low. The layer's copies are spectators, and whatever the equation names is added to them. Every structure has that same count, which stay whole on the slab but are arranged anew, and its energy is taken against the layer alone, as its own search arranged it, which needn't be the lowest way. What is added can squeeze the spectators into the rest of a small cell, which can cost more than on a wide face at this coverage. Only a metal atom that is added, bare or in a complex, may bond to spectators, and not if one of its ligands is their like. Any other bond to one counts as another species, and so as another step. Whether such a layer would form, or last at a process's temperature, isn't tested here.", "the_layer_alone_in_rev-vdW-DF2": {"copies_by_their_bonds": {"O to 3 Mo": 9, "O to 4 Mo": 7, "O to 2 Mo": 6}}, "known_errors": ["Against 9 binding energies of H, O and small molecules on Ru, Rh and Ir, derived from measurements, the mean absolute error was 0.33 eV (29% of the mean size) in rev-vdW-DF2, 0.49 (43%) in r²SCAN+rVV10, 0.33 (29%) in optB88-vdW and 0.29 (25%) in RPBE. In rev-vdW-DF2, all of them were too strong. RPBE's error is mostly that of NH₃ and two alkanes, which it binds too weakly or not at all. In rev-vdW-DF2, 7 differences between them of over 0.2 eV (0.61 on average) were 25% off, and 100% had the right sign. So rev-vdW-DF2 missed our pass mark (0.2 eV and 25%, with differences under 50% off and 85% right in sign). Trends between faces are barely tested. No measured case had a halogen, a precursor or a large ligand, or was on Mo or a compound.", "In all 26 whole reactions that were checked against tabulated enthalpies (of metal halides, carbonyls and RuO₄), all four methods put the way from the gaseous precursor to the film too far uphill, by a mean 1.6 to 1.9 eV a molecule (47% to 57% of the mean size). Their spread doesn't show this error, and how it's shared among the steps is unknown.", "That check is of clean faces. Among spectators only two values were checked, water's binding among O on Ru and CO's barrier to burning among O on Rh (with 0.44 of a layer, against the measured 0.5), and the mean absolute error was 0.18 eV (20% of the mean size) in rev-vdW-DF2, 0.33 (37%) in r²SCAN+rVV10, 0.18 (21%) in optB88-vdW and 0.27 (30%) in RPBE. These are too few for a pass.", "A lower arrangement may exist. A fragment that is no step's reactant has seldom had such a start.", "Of 161 random states and tops on covered faces, a search twice as long from another seed found one lower by over 0.1 eV for 29 (18%), by 1.12 eV at most, and only a higher one for 25. It found one for 1 of the 2 that had none.", "In 14 random cases with no spin in the narrower cells, VASP's r²SCAN+rVV10 gave the saddles' heights over their two ends within 0.008 eV of this program's on average (1.0% of their mean size), and 0.04 eV at worst."], "search": "The learned potential PET-MAD relaxed 121 starts, and then 64 changes to the lowest. One more had DFT's state on the clean face, held while the spectators settled. Some were set aside, as it bonded to a spectator (73 starts); two spectators came within bonding distance (4 starts); one of the slab's atoms left its site (4 starts); it broke up (1 start). Another learned potential relaxed the lowest again. DFT relaxed 5 of the proposed structures.", "reaction": "Mo(solid) + 8 CH4(g) + H2O(g) → MoO(PhEt)* + 12 H2(g)", "its_energy_eV": {"covered": {"rev-vdW-DF2": 4.44, "r²SCAN+rVV10": 5.09, "optB88-vdW": 4.23, "RPBE": 7.97, "range": "3.74 eV, 69% of their mean size (0.86 eV without RPBE)", "signs": "agree"}, "clean": {"rev-vdW-DF2": 3.34, "r²SCAN+rVV10": 3.94, "optB88-vdW": 3.37, "RPBE": 6.65}}, "rise_from_the_clean_face_eV": {"rev-vdW-DF2": 1.1, "r²SCAN+rVV10": 1.16, "optB88-vdW": 0.86, "RPBE": 1.33, "range": "0.47 eV, 42% of their mean size (0.30 eV without RPBE)", "signs": "agree"}, "in_rev-vdW-DF2": {"bonded": "Mo to 5 Mo; O to 4 Mo", "bonded_on_the_clean_face": "Mo to 6 Mo; C to 2 Mo (×4); C to 1 Mo (×2); O to 2 Mo", "bonds_to_the_slab_Å": {"Mo1–Mo(s)": [2.52, 2.64, 2.98, 3.02, 3.27], "O20–Mo(s)": [2.1, 2.12, 2.15, 2.52]}, "own_bonds_Å": {"C2–C6": 1.53, "Mo1–C9": 2.44, "C6–C9": 1.51, "Mo1–C10": 2.38, "C9–C10": 1.42, "Mo1–C12": 2.32, "C10–C12": 1.42, "Mo1–C14": 2.38, "C12–C14": 1.42, "Mo1–C16": 2.36, "C14–C16": 1.42, "Mo1–C18": 2.35, "C9–C18": 1.42, "C16–C18": 1.43, "Mo1–O20": 2.13}, "bader_charge_e": -0.31, "bader_charges_e": {"Mo1": 0.75, "C2": 0.03, "C6": 0.05, "C9": -0.06, "C10": -0.09, "C12": -0.11, "C14": -0.14, "C16": -0.13, "C18": -0.13, "O20": -1.13}, "work_function_eV": {"the_layer_alone": 6.22, "with_it": 5.26}, "wavenumbers_cm-1": "56 78 83 90 124 142 167 193 231 256 288 297 299 336 397 404 454 471 491 530 589 622 743 750 821 872 897 932 940 963 990 996 1008 1056 1066 1116 1136 1168 1246 1271 1319 1352 1373 1385 1408 1430 1441 1452 1468 1493 2911 2954 2986 3020 3032 3058 3074 3105 3117 3118", "to_the_nearest_spectators_Å": ["H15–O(l) 2.46", "O20–O(l) 2.75", "H17–O(l) 2.78"], "structure_Å": "Mo1 0.00 0.00 0.57; C2 2.29 2.59 2.99; H3 2.57 3.63 3.20; H4 2.64 2.35 1.98; H5 2.84 1.95 3.70; C6 0.78 2.42 3.12; H7 0.26 3.19 2.52; H8 0.47 2.61 4.17; C9 0.22 1.07 2.75; C10 -1.15 0.93 2.43; H11 -1.78 1.83 2.39; C12 -1.72 -0.32 2.09; H13 -2.78 -0.40 1.85; C14 -0.92 -1.50 2.17; H15 -1.39 -2.48 2.09; C16 0.46 -1.37 2.43; H17 1.09 -2.27 2.50; C18 1.04 -0.09 2.67; H19 2.11 -0.01 2.84; O20 1.61 1.03 -0.38; Mo(s) -1.71 -1.13 -1.98; Mo(s) 0.55 0.23 -2.01; Mo(s) -1.58 1.91 -1.15; Mo(s) 0.52 -2.28 -0.37; Mo(s) 2.76 -0.78 -0.25; Mo(s) 2.92 1.54 -1.96; Mo(s) 0.76 3.28 -1.15; O(l) -3.20 -3.80 1.06; O(l) 3.73 0.11 1.11; O(l) 1.25 -4.00 0.33"}, "notes": ["MoO(PhEt)* is bound differently on the clean face (Mo to 6 Mo; C to 2 Mo (×4); C to 1 Mo (×2); O to 2 Mo), so the two faces' values are of unlike states."], "doubts": ["Some of these results are doubtful; see the notes after them."], "notes_on_the_results": {"doubts": ["MoO(PhEt)* on the clean face has a ring that lies on the slab, and holds its Mo by only one carbon, so it's well on the way to splitting."]}, "run_times": ["a search for a fragment's layers with the learned potential PET-MAD (139 atoms): 3,742 s on 16 vCPUs (AMD EPYC).", "anneals by molecular dynamics, and relaxations with a learned potential, and not DFT (121 atoms): 157 s on one shared H100.", "relaxations with a learned potential, and not DFT, 2 runs (121 to 141 atoms): 1 to 2 s each on one shared H100.", "rev-vdW-DF2 relaxation of a slab in our DFT code, 9 runs (121 to 141 atoms): 163 to 1,436 s each on 16 vCPUs (AMD EPYC, Intel Xeon).", "rev-vdW-DF2 single point on a slab in our DFT code, with a search for lower electronic states, 3 runs (121 to 141 atoms): 62 to 836 s each on 16 vCPUs (AMD EPYC, Intel Xeon).", "a search for a fragment's poses with the learned potential PET-MAD (119 atoms): 1,296 s on 16 vCPUs (AMD EPYC).", "a search for a fragment's poses among spectators with the learned potential PET-MAD (141 atoms): 850 s on 16 vCPUs (AMD EPYC).", "a search for spectators' places around a held fragment with the learned potential PET-MAD (141 atoms): 398 s on 16 vCPUs (Intel Xeon).", "r²SCAN+rVV10 single point on a slab in our DFT code, with a search for lower electronic states, 2 runs (121 to 141 atoms): 269 to 1,375 s each on 16 vCPUs (AMD EPYC, Intel Xeon).", "optB88-vdW single point on a slab in our DFT code, with a search for lower electronic states, 2 runs (121 to 141 atoms): 77 to 108 s each on 16 vCPUs (AMD EPYC, Intel Xeon).", "RPBE single point on a slab in our DFT code, with a search for lower electronic states, 2 runs (121 to 141 atoms): 58 to 74 s each on 16 vCPUs (AMD EPYC, Intel Xeon).", "rev-vdW-DF2 force constants of an adsorbate by finite differences in our DFT code, 4 runs (141 atoms): 1,222 to 1,842 s each on 16 vCPUs (AMD EPYC, Intel Xeon)."]}